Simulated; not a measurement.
{"formula": "Au5SnGe", "space_group": "P4/mmm", "property": "Mössbauer parameters", "of": {"nucleus": "119Sn"}, "method": {"name": "r²SCAN", "program": "dft", "known_error": "In our tests its isomer shifts missed 27 measured ones by 0.12 mm/s on average, and its splittings were typically a quarter off, and too large for tin(II)."}, "notes": ["The parameters are for atoms at rest. Velocities are for the γ ray of 23.87 keV. The splitting has the sign of eQVzz, for the excited level's tabulated quadrupole moment Q of −132 mb (Stone, IAEA, INDC(NDS)-0833, 2021).", "The isomer shift is against CaSnO₃ or SnO₂, from the density at the nucleus by a straight line that is fitted to the measured shifts of 27 sites. How well it ranks similar crystals hasn't been tested.", "Spin–orbit coupling is left out, which can move the gradients at and beside Au and Sn. In our tests it moved some heavy elements' by next to nothing, and Bi's in Bi₂Se₃ by over half."], "structure": {"cell": {"a": 4.427, "c": 6.88}, "sites": [["Au", "1a", 0, 0, 0], ["Au", "4i", 0, 0.5, 0.2855], ["Sn", "1c", 0.5, 0.5, 0], ["Ge", "1b", 0, 0, 0.5]], "relaxed_in": "r²SCAN", "starting_structure": "a calculated one from the Alexandria database"}, "values": {"sites": {"Sn": {"isomer_shift_mm_per_s": 2.46, "quadrupole_splitting_mm_per_s": 0.43, "Vzz_1e21_V_per_m2": -5.14, "asymmetry": 0, "Vzz_axis": "along c"}}}, "ground_state": {"method": "r²SCAN", "program": "dft", "energy_above_hull_meV_per_atom": 97, "magnetic_order": "none"}, "notes_on_the_results": {"notes": ["By Löwdin's projections, Sn's valence shell holds 1.74 s and 2.90 p electrons, of which the p orbital along the axis of Vzz holds 1.01 electrons, and the two across it 0.95 each on average. These counts move charge from anions to cations, so they compare only between sites with like neighbours, and to about 0.03 electron. In our tests an imbalance of under 0.2 electron followed the gradient poorly. In a few test crystals an s electron was worth about +3.6 mm/s of shift, and a p electron −0.4."]}, "run_times": {"this_property": ["r²SCAN single point with electric field gradients (7 atoms, 2,904 k-points): 13 s on 16 vCPUs (AMD EPYC).", "r²SCAN single point with electric field gradients (7 atoms, 1,400 k-points): 27 s on 4 vCPUs (AMD EPYC).", "r²SCAN single point (7 atoms, 640 k-points): 20 s on 4 vCPUs (AMD EPYC).", "Together these used 6.6 vCPU-minutes."]}}